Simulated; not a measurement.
{"formula": "Y2Pd2In", "space_group": "P4/mbm", "property": "electron–phonon coupling and superconductivity", "method": {"name": "Harmonic phonons and their coupling to the electrons by linear response in r²SCAN, without spin–orbit coupling, and then the isotropic Eliashberg equations, with an assumed μ* of 0.13, the conventional value (arXiv:cond-mat/9604124), which we take at the phonons' root mean square energy", "program": "dft", "known_error": "In our tests on 39 superconductors it gave 0.3 to 5.5 times the measured transition temperature, and typically 1.3 times, on 20 its λ was typically 1.5 times the value inferred from experiment, and a few metals that hardly superconduct, or don't, got transitions of up to 12 K."}, "notes": ["The mesh of phonons stands for a supercell 13 Å wide. The electrons' smearing of 0.4 eV, with which the phonons were calculated, can hide a weak charge-density wave. For the sums over the Fermi surface, the phonons and their coupling were interpolated onto a much denser mesh.", "A transition temperature of zero means that none was found down to 0.1 K.", "Our own script gets the gap at 0 K, which is Δ and not 2Δ, from the isotropic transition by Mitrović's fit, the coherence length from that gap, and the penetration depth from λ and the plasma energy, as means over directions for a crystal without defects."], "caution": "Some of these results are doubtful; see the notes after them.", "values": {"electron_phonon_coupling_lambda": 0.39, "lambda_by_the_element_that_moves": {"Y": 0.14, "Pd": 0.15, "In": 0.1}, "three_lowest_branches_share_of_lambda_percent": 21, "most_strongly_coupled_share_of_the_zone_that_gives_half_of_lambda_percent": 40, "superconducting_temperature_K": 0.16, "superconducting_temperature_at_other_mu_star_K": {"0.10": 0.4, "0.16": 0}, "superconducting_temperature_anisotropic_K": 0.23, "superconducting_temperature_by_mcmillans_formula_K": 0.18, "superconducting_temperature_by_allen_and_dynes_formula_K": 0.19, "superconducting_gap_meV": 0.024, "london_penetration_depth_nm": 65, "coherence_length_nm": 2900, "sommerfeld_coefficient_with_phonon_enhancement_mJ_per_K2_per_mol_of_formula_units": 8.5, "states_of_both_spins_at_fermi_level_per_eV_per_atom": 0.52, "plasma_energy_eV": 3.6, "root_mean_square_fermi_speed_1e6_m_per_s": 0.45, "coupling_weighted_logarithmic_mean_phonon_energy_meV": 11, "coupling_weighted_root_mean_square_phonon_energy_meV": 13, "lambda_times_mean_square_phonon_energy_meV2": 62, "phonon_energy_below_which_half_of_lambda_lies_meV": 11, "highest_phonon_energy_meV": 22}, "structure": {"cell": {"a": 7.709, "c": 3.701}, "sites": [["Y", "4g", 0.1746, 0.6746, 0], ["Pd", "4h", 0.3726, 0.8726, 0.5], ["In", "2b", 0, 0, 0.5]], "relaxed_in": "r²SCAN", "starting_structure": "a calculated one from the Materials Project"}, "ground_state": {"method": "r²SCAN", "program": "dft", "energy_above_hull_meV_per_atom": 0, "magnetic_order": "none"}, "notes_on_the_results": {"notes": ["The anisotropic transition temperature is from equations that let the gap vary over the Fermi surface, and follow the density of states away from the Fermi level. At a quarter of that temperature, the middle 90% of the states at the Fermi level have gaps of 0.021 to 0.053 meV, a spread of 105% of their mean. With a transition under 1 K, that spread is unsure, and isn't among the values.", "With an eighth of the points on the mesh for the Fermi surface, λ comes out 2% lower, and the transition within 0.1 K. The full mesh's density of states is within 3% of the converged one. There were 2 runs, in which the phonons' mesh, the k-points and the Fermi surface's mesh stood for supercells of the following widths. At 13, 40 and 105 Å, the Fermi surface wasn't well resolved, and λ was 0.41. The run at 13, 40 and 158 Å gave this result. The phonons' own mesh wasn't refined. At q = (0.5, 0, 0) and q = (0.5, 0, 0.5) in the reciprocal axes of the cell that is given, where a distortion would double the primitive cell, the phonons are merely interpolated, so an instability there could be missed.", "The remaining notes are on the crystal's structure and ground state.", "Learned potentials relaxed some other structures of this formula and put them higher, and DFT didn't calculate them, so one may still be lower."]}, "run_times": {"this_property": ["r²SCAN single point, 2 runs (10 atoms): 5 s (54 k-points) and 22 s (400 k-points) on 4 vCPUs (Intel Xeon).", "r²SCAN relaxation (10 atoms, 180 k-points, 4 steps): 13 s on 16 vCPUs (Intel Xeon).", "r²SCAN DFPT electron–phonon coupling with its ground state, Boltzmann resistivity and Eliashberg equations, 2 runs (10 atoms, 216 k-points, 8-point q-mesh): 73 min (4,096-point fine k- and q-mesh) and 2.1 h (13,824-point fine k- and q-mesh) on 60 vCPUs (Intel Xeon).", "Together these used 199 vCPU-hours.", "Of these, the runs added for the Boltzmann equation for a metal (methods run: r²SCAN, r²SCAN DFPT) used 73 vCPU-hours.", "Of these, the runs added for Eliashberg theory (methods run: r²SCAN DFPT) used 126 vCPU-hours.", "A calculation may also rest on runs that weren't added for it."]}}